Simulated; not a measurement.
{"material": "Si₀.₂₁₈₇₅Ge₀.₇₈₁₂₅/Si on Si₀.₇₅Ge₀.₂₅(001)", "family": "junctions of silicon, germanium and tin", "design": {"substrate": "Si0.75Ge0.25", "face": "001", "first": "Si0.21875Ge0.78125", "second": "Si"}, "junction": "Si₀.₂₁₈₇₅Ge₀.₇₈₁₂₅/Si on Si₀.₇₅Ge₀.₂₅(001)", "substrate": "Si0.75Ge0.25", "face": "001", "method": "VASP. Each layer is strained to the substrate's lattice and relaxed in r²SCAN+rVV10. Its band edges are HSE06's, plus the shift that spin–orbit coupling gives the valence edge in r²SCAN. A superlattice of the two, relaxed in r²SCAN, lines them up. An alloy's conduction edge is the centre of its lowest unfolded valley. Its valence edge comes from the centre of its cell's three top levels, split again by the standard three-band formula, with its parents' calculated splitting under this strain and the cell's own strength of spin–orbit coupling.", "check_against_measurements": {"summary": "Against 19 measured junctions on (001), the barrier for holes missed by 0.10 eV on average, which passed narrowly. Most were measured by only one laboratory each, 17 have pure silicon as one side, and only three differ in tin, by up to 10%. The four barriers for electrons all join silicon to alloys with at most 35% germanium, so those in germanium-rich or tin alloys are unchecked, as are junctions of germanium with its tin alloys, the (110) face and the gaps.", "properties": {"barrier for holes": {"bar": "met", "least_change_taken_as_resolved": "0.2 eV"}, "barrier for electrons": {"bar": "missed, with only four measured junctions against the six needed, though those were 0.05 eV off on average", "least_change_taken_as_resolved": "0.2 eV"}}}, "limits": "The atoms are at rest and the interfaces abrupt. Each layer is taken as coherent and uniform, whether or not it could be grown so. This method's gaps are mostly too small, by up to about 0.3 eV in cubic III–V compounds, 0.5 in cubic II–VI ones and 0.9 in ZnO, so it can close a narrow gap that is really open. Against the centre of the top levels in cells of 256 atoms, in r²SCAN without spin–orbit coupling, an alloy's valence edge was mostly within 0.04 eV, but up to 0.12 too low in alloys of very unlike anions, whose highest, partly localised level lay up to 0.18 above it. The small cell also mixes the valleys, so the conduction edge can lie 0.3 eV above the cell's lowest level, and is then uncertain by about 0.1.", "definition": "A barrier is the step in energy that a carrier meets in passing from the first layer into the second, as the mean of the superlattice's two interfaces. For electrons it is the second layer's conduction edge less the first's, and for holes the first layer's valence edge less the second's.", "barriers_eV": {"HSE06": {"electrons": -0.443, "holes": 0.616}, "HSE06 with spin–orbit coupling": {"electrons": -0.443, "holes": 0.694}}, "alignment_as_calculated": "of type II, with electrons in the second layer and holes in the first, whose edges lie 0.27 eV apart", "first_layer": {"material": "Si0.21875Ge0.78125", "cell": "one special quasirandom structure of 32 atoms", "unstrained_a_by_Vegards_law_A": 5.602, "mean_strain_in_plane_percent": -2.07, "strain_along_growth_axis_percent": 1.36, "mean_tensile_stress_in_plane_GPa": -3.3, "mean_bond_lengths_A": {"Ge–Ge": 2.421, "Si–Ge": 2.381, "Si–Si": 2.351}, "band_gap_eV": {"HSE06": 0.792, "HSE06 with spin–orbit coupling": 0.71}, "HSE06_valleys_above_conduction_edge_eV": {"Δ": [0.0, 0.0, 0.3], "X": [0.15, 0.15, 0.41], "L": [0.26, 0.25, 0.26, 0.23], "Γ": [0.97]}, "splitting_of_top_two_valence_bands_from_its_parents_under_this_strain_eV": 0.115, "small_cells_own_highest_level_above_the_valence_edge_eV": -0.001, "structure_before_relaxing": {"cell_A": [[7.758, 0.0, 0.0], [0.0, 7.758, 0.0], [0.0, 0.0, 11.427]], "symbols": ["Ge", "Si", "Ge", "Si", "Ge", "Si", "Ge", "Si", "Ge", "Ge", "Si", "Ge", "Ge", "Ge", "Ge", "Ge", "Si", "Si", "Ge", "Ge", "Ge", "Ge", "Ge", "Ge", "Ge", "Ge", "Ge", "Ge", "Ge", "Ge", "Ge", "Ge"], "positions_A": [[0.0, 0.0, 0.714], [1.94, 0.0, 2.142], [1.94, 1.94, 3.571], [0.0, 1.94, 4.999], [0.0, 0.0, 6.427], [1.94, 0.0, 7.856], [1.94, 1.94, 9.284], [0.0, 1.94, 10.712], [0.0, 3.879, 0.714], [1.94, 3.879, 2.142], [1.94, 5.819, 3.571], [0.0, 5.819, 4.999], [0.0, 3.879, 6.427], [1.94, 3.879, 7.856], [1.94, 5.819, 9.284], [0.0, 5.819, 10.712], [3.879, 0.0, 0.714], [5.819, 0.0, 2.142], [5.819, 1.94, 3.571], [3.879, 1.94, 4.999], [3.879, 0.0, 6.427], [5.819, 0.0, 7.856], [5.819, 1.94, 9.284], [3.879, 1.94, 10.712], [3.879, 3.879, 0.714], [5.819, 3.879, 2.142], [5.819, 5.819, 3.571], [3.879, 5.819, 4.999], [3.879, 3.879, 6.427], [5.819, 3.879, 7.856], [5.819, 5.819, 9.284], [3.879, 5.819, 10.712]]}, "structure_after_relaxing": {"cell_A": [[7.758, 0.0, 0.0], [0.0, 7.758, 0.0], [0.0, 0.0, 11.357]], "symbols": ["Ge", "Si", "Ge", "Si", "Ge", "Si", "Ge", "Si", "Ge", "Ge", "Si", "Ge", "Ge", "Ge", "Ge", "Ge", "Si", "Si", "Ge", "Ge", "Ge", "Ge", "Ge", "Ge", "Ge", "Ge", "Ge", "Ge", "Ge", "Ge", "Ge", "Ge"], "positions_A": [[0.004, 0.022, 0.737], [1.956, -0.017, 2.13], [1.917, 1.908, 3.545], [0.004, 1.923, 4.958], [0.03, 0.023, 6.383], [1.931, 0.008, 7.807], [1.917, 1.905, 9.238], [0.01, 1.925, 10.658], [0.01, 3.854, 0.686], [1.932, 3.897, 2.153], [1.938, 5.848, 3.516], [0.029, 5.836, 4.934], [0.004, 3.858, 6.346], [1.935, 3.873, 7.813], [1.939, 5.854, 9.211], [0.004, 5.83, 10.653], [3.875, 0.002, 0.764], [5.802, 0.008, 2.108], [5.842, 1.903, 3.55], [3.876, 1.929, 4.963], [3.849, 0.001, 6.411], [5.826, 0.004, 7.803], [5.841, 1.931, 9.263], [3.87, 1.901, 10.681], [3.871, 3.878, 0.715], [5.827, 3.871, 2.129], [5.819, 5.854, 3.52], [3.849, 5.832, 4.939], [3.876, 3.88, 6.376], [5.823, 3.875, 7.808], [5.818, 5.826, 9.234], [3.874, 5.858, 10.676]]}}, "second_layer": {"material": "Si", "cell": "four atoms", "unstrained_a_by_Vegards_law_A": 5.432, "mean_strain_in_plane_percent": 0.99, "strain_along_growth_axis_percent": -0.77, "mean_tensile_stress_in_plane_GPa": 1.8, "mean_bond_lengths_A": {"Si–Si": 2.362}, "band_gap_eV": {"HSE06": 0.964, "HSE06 with spin–orbit coupling": 0.961}, "HSE06_valleys_above_conduction_edge_eV": {"Δ": [0.16, 0.16, 0.0], "X": [0.31, 0.31, 0.16], "L": [1.12, 1.12, 1.12, 1.12], "Γ": [2.22]}, "r2SCAN_splitting_of_top_two_valence_bands_eV": 0.117, "structure_before_relaxing": {"cell_A": [[3.879, 0.0, 0.0], [0.0, 3.879, 0.0], [0.0, 0.0, 5.382]], "symbols": ["Si", "Si", "Si", "Si"], "positions_A": [[0.0, 0.0, 0.673], [1.94, 0.0, 2.018], [1.94, 1.94, 3.364], [0.0, 1.94, 4.709]]}, "structure_after_relaxing": {"cell_A": [[3.879, 0.0, 0.0], [0.0, 3.879, 0.0], [0.0, 0.0, 5.39]], "symbols": ["Si", "Si", "Si", "Si"], "positions_A": [[-0.0, 0.0, 0.674], [1.94, -0.0, 2.021], [1.94, 1.94, 3.369], [0.0, 1.94, 4.716]]}}, "superlattice_before_relaxing": {"cell_A": [[7.758, 0.0, 0.0], [0.0, 7.758, 0.0], [0.0, 0.0, 33.205]], "symbols": ["Ge", "Si", "Ge", "Si", "Ge", "Si", "Ge", "Si", "Ge", "Ge", "Si", "Ge", "Ge", "Ge", "Ge", "Ge", "Si", "Si", "Ge", "Ge", "Ge", "Ge", "Ge", "Ge", "Ge", "Ge", "Ge", "Ge", "Ge", "Ge", "Ge", "Ge", "Ge", "Si", "Ge", "Si", "Ge", "Ge", "Si", "Ge", "Si", "Si", "Ge", "Ge", "Ge", "Ge", "Ge", "Ge", "Si", "Si", "Si", "Si", "Si", "Si", "Si", "Si", "Si", "Si", "Si", "Si", "Si", "Si", "Si", "Si", "Si", "Si", "Si", "Si", "Si", "Si", "Si", "Si", "Si", "Si", "Si", "Si", "Si", "Si", "Si", "Si", "Si", "Si", "Si", "Si", "Si", "Si", "Si", "Si", "Si", "Si", "Si", "Si", "Si", "Si", "Si", "Si"], "positions_A": [[0.004, 0.022, 0.737], [1.956, 7.742, 2.13], [1.917, 1.908, 3.545], [0.004, 1.923, 4.958], [0.03, 0.023, 6.383], [1.931, 0.008, 7.807], [1.917, 1.905, 9.238], [0.01, 1.925, 10.658], [0.01, 3.854, 0.686], [1.932, 3.897, 2.153], [1.938, 5.848, 3.516], [0.029, 5.836, 4.934], [0.004, 3.858, 6.346], [1.935, 3.873, 7.813], [1.939, 5.854, 9.211], [0.004, 5.83, 10.653], [3.875, 0.002, 0.764], [5.802, 0.008, 2.108], [5.842, 1.903, 3.55], [3.876, 1.929, 4.963], [3.849, 0.001, 6.411], [5.826, 0.004, 7.803], [5.841, 1.931, 9.263], [3.87, 1.901, 10.681], [3.871, 3.878, 0.715], [5.827, 3.871, 2.129], [5.819, 5.854, 3.52], [3.849, 5.832, 4.939], [3.876, 3.88, 6.376], [5.823, 3.875, 7.808], [5.818, 5.826, 9.234], [3.874, 5.858, 10.676], [0.004, 0.022, 12.094], [1.956, 7.742, 13.487], [1.917, 1.908, 14.902], [0.004, 1.923, 16.315], [0.01, 3.854, 12.043], [1.932, 3.897, 13.51], [1.938, 5.848, 14.873], [0.029, 5.836, 16.291], [3.875, 0.002, 12.121], [5.802, 0.008, 13.464], [5.842, 1.903, 14.906], [3.876, 1.929, 16.32], [3.871, 3.878, 12.072], [5.827, 3.871, 13.486], [5.819, 5.854, 14.877], [3.849, 5.832, 16.296], [0.0, 0.0, 17.709], [1.94, 0.0, 19.056], [1.94, 1.94, 20.404], [0.0, 1.94, 21.752], [0.0, 0.0, 23.099], [1.94, 0.0, 24.447], [1.94, 1.94, 25.794], [0.0, 1.94, 27.142], [0.0, 0.0, 28.489], [1.94, 0.0, 29.837], [1.94, 1.94, 31.184], [0.0, 1.94, 32.532], [0.0, 3.879, 17.709], [1.94, 3.879, 19.056], [1.94, 5.819, 20.404], [0.0, 5.819, 21.752], [0.0, 3.879, 23.099], [1.94, 3.879, 24.447], [1.94, 5.819, 25.794], [0.0, 5.819, 27.142], [0.0, 3.879, 28.489], [1.94, 3.879, 29.837], [1.94, 5.819, 31.184], [0.0, 5.819, 32.532], [3.879, 0.0, 17.709], [5.819, 0.0, 19.056], [5.819, 1.94, 20.404], [3.879, 1.94, 21.752], [3.879, 0.0, 23.099], [5.819, 0.0, 24.447], [5.819, 1.94, 25.794], [3.879, 1.94, 27.142], [3.879, 0.0, 28.489], [5.819, 0.0, 29.837], [5.819, 1.94, 31.184], [3.879, 1.94, 32.532], [3.879, 3.879, 17.709], [5.819, 3.879, 19.056], [5.819, 5.819, 20.404], [3.879, 5.819, 21.752], [3.879, 3.879, 23.099], [5.819, 3.879, 24.447], [5.819, 5.819, 25.794], [3.879, 5.819, 27.142], [3.879, 3.879, 28.489], [5.819, 3.879, 29.837], [5.819, 5.819, 31.184], [3.879, 5.819, 32.532]]}, "superlattice_after_relaxing": {"cell_A": [[7.758, 0.0, 0.0], [0.0, 7.758, 0.0], [0.0, 0.0, 33.205]], "symbols": ["Ge", "Si", "Ge", "Si", "Ge", "Si", "Ge", "Si", "Ge", "Ge", "Si", "Ge", "Ge", "Ge", "Ge", "Ge", "Si", "Si", "Ge", "Ge", "Ge", "Ge", "Ge", "Ge", "Ge", "Ge", "Ge", "Ge", "Ge", "Ge", "Ge", "Ge", "Ge", "Si", "Ge", "Si", "Ge", "Ge", "Si", "Ge", "Si", "Si", "Ge", "Ge", "Ge", "Ge", "Ge", "Ge", "Si", "Si", "Si", "Si", "Si", "Si", "Si", "Si", "Si", "Si", "Si", "Si", "Si", "Si", "Si", "Si", "Si", "Si", "Si", "Si", "Si", "Si", "Si", "Si", "Si", "Si", "Si", "Si", "Si", "Si", "Si", "Si", "Si", "Si", "Si", "Si", "Si", "Si", "Si", "Si", "Si", "Si", "Si", "Si", "Si", "Si", "Si", "Si"], "positions_A": [[0.004, -0.004, 0.722], [1.961, 7.738, 2.111], [1.917, 1.906, 3.528], [0.005, 1.923, 4.947], [0.031, 0.024, 6.377], [1.93, 0.009, 7.807], [1.917, 1.904, 9.241], [0.011, 1.924, 10.665], [0.004, 3.881, 0.676], [1.936, 3.901, 2.137], [1.942, 5.851, 3.506], [0.03, 5.836, 4.924], [0.004, 3.856, 6.341], [1.935, 3.871, 7.812], [1.94, 5.855, 9.212], [0.006, 5.831, 10.66], [3.875, 0.001, 0.733], [5.797, 0.004, 2.09], [5.843, 1.9, 3.536], [3.875, 1.927, 4.953], [3.848, 0.002, 6.408], [5.827, 0.004, 7.802], [5.842, 1.931, 9.268], [3.869, 1.899, 10.689], [3.876, 3.878, 0.689], [5.824, 3.875, 2.122], [5.816, 5.858, 3.512], [3.848, 5.833, 4.935], [3.875, 3.879, 6.372], [5.824, 3.874, 7.808], [5.818, 5.826, 9.239], [3.873, 5.859, 10.684], [0.004, 0.023, 12.107], [1.956, 7.742, 13.503], [1.916, 1.906, 14.926], [0.0, 1.924, 16.34], [0.012, 3.853, 12.052], [1.931, 3.896, 13.527], [1.937, 5.849, 14.892], [0.026, 5.834, 16.315], [3.874, 0.001, 12.134], [5.802, 0.009, 13.479], [5.842, 1.907, 14.921], [3.88, 1.931, 16.35], [3.869, 3.878, 12.082], [5.828, 3.869, 13.493], [5.82, 5.849, 14.886], [3.852, 5.828, 16.315], [0.004, 0.019, 17.711], [1.935, 0.003, 19.064], [1.939, 1.943, 20.405], [-0.002, 1.941, 21.749], [-0.001, 0.001, 23.097], [1.94, 0.001, 24.445], [1.939, 1.941, 25.793], [-0.0, 1.942, 27.143], [-0.0, 0.0, 28.486], [1.941, -0.001, 29.828], [1.946, 1.929, 31.182], [0.006, 1.927, 32.517], [0.004, 3.861, 17.684], [1.933, 3.877, 19.047], [1.935, 5.816, 20.4], [-0.0, 5.818, 21.752], [-0.001, 3.879, 23.099], [1.94, 3.879, 24.444], [1.939, 5.818, 25.793], [-0.001, 5.816, 27.143], [-0.0, 3.879, 28.499], [1.944, 3.88, 29.846], [1.947, 5.829, 31.186], [-0.0, 5.829, 32.511], [3.875, -0.007, 17.731], [5.823, -0.003, 19.054], [5.819, 1.943, 20.395], [3.881, 1.942, 21.748], [3.88, -0.0, 23.095], [5.818, 0.0, 24.446], [5.819, 1.941, 25.793], [3.879, 1.942, 27.139], [3.88, 0.001, 28.483], [5.817, 0.001, 29.831], [5.812, 1.93, 31.192], [3.874, 1.907, 32.542], [3.875, 3.886, 17.712], [5.825, 3.883, 19.038], [5.823, 5.816, 20.399], [3.879, 5.817, 21.745], [3.88, 3.88, 23.097], [5.818, 3.88, 24.446], [5.819, 5.818, 25.793], [3.88, 5.817, 27.141], [3.88, 3.879, 28.492], [5.814, 3.878, 29.848], [5.812, 5.829, 31.187], [3.879, 5.851, 32.543]]}, "run_times": ["r²SCAN+rVV10 relaxation of a strained layer in VASP, 2 runs (4 to 32 atoms): 111 to 1,179 s each on 16 vCPUs (AMD EPYC).", "r²SCAN and HSE06 levels of a strained layer in VASP, 2 runs (4 to 32 atoms): 34 to 2,185 s each on 16 vCPUs (AMD EPYC, Intel Xeon).", "r²SCAN levels of a strained layer, without and with spin–orbit coupling, in VASP, 2 runs (4 to 32 atoms): 35 to 1,201 s each on 16 vCPUs (Intel Xeon).", "r²SCAN relaxation of the superlattice in VASP (96 atoms): 2,753 s on 60 vCPUs (AMD EPYC)."]}